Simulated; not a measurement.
{"formula": "Li2AgSn", "space_group": "Fm-3m", "property": "phonon-limited electrical resistivity", "method": {"name": "An attempt at harmonic phonons and their coupling to the electrons by linear response in PBEsol, with spin–orbit coupling, and then at the Boltzmann equation, whose result our own script scales to the converged plasma energy", "program": "dft"}, "notes": ["The second relaxation has no spin–orbit coupling.", "It's in PBEsol since we don't run r²SCAN's linear response with spin–orbit coupling.", "The remaining notes are on the crystal's structure and ground state.", "A real form can lie above another if it is made at high pressure or temperature. DFT can also misrank two forms, as r²SCAN puts rutile above anatase, and hcp Co above bcc."], "caution": "Some of these results are doubtful; see the notes after them.", "values": {"resistivity_300K_microohm_cm": null}, "structure": {"cell": {"a": 6.48}, "sites": [["Li", "8c", 0.25, 0.25, 0.25], ["Ag", "4a", 0, 0, 0], ["Sn", "4b", 0.5, 0.5, 0.5]], "relaxed_in": "r²SCAN", "starting_structure": "a calculated one from the Materials Project"}, "ground_state": {"method": "r²SCAN", "program": "dft", "energy_above_hull_meV_per_atom": 88, "magnetic_order": "none"}, "notes_on_the_results": {"notes": ["No value is given. In PBEsol it has an imaginary harmonic phonon, of 0.5i meV at q = (0.5, 0.5, 0) in the reciprocal axes of the cell that is given, which is small enough to be an error of the meshes or the functional. In that phonon, Li has 51% of the atoms' mean square displacement, Sn 32% and Ag 17%. Of the mean square motion between Li and its nearest neighbours (Sn and Ag), 1% is along the bonds and the rest across them. The interpolated phonons have a larger imaginary one, of 0.9i meV, which may be a real instability or the interpolation's fault. There were 3 runs, in which the phonons' mesh, the k-points and the Fermi surface's mesh stood for supercells of the following widths. At 14, 41 and 118 Å, some phonons came out imaginary between the calculated wavevectors, and λ was 0.76. At 18, 54 and 136 Å, a calculated phonon was imaginary, at 0.7i meV. At 18, 73 and 136 Å, a calculated phonon was imaginary, at 0.5i meV. The last run that gave numbers is the one at 14, 41 and 118 Å.", "The run's numbers follow all the same. They may be far off.", "The DFT code relaxed the crystal again in PBEsol, where its volume is 3.3% smaller. Linear response gave its harmonic phonons and their coupling to the electrons, with spin–orbit coupling, on a mesh that stands for a supercell 14 Å wide. The electrons' smearing of 0.4 eV, with which the phonons were calculated, can hide a weak charge-density wave. For the sums over the Fermi surface, the phonons and their coupling were interpolated onto a much denser mesh.", "By the Boltzmann equation, phonons give a perfect crystal 18.5 μΩ cm at 300 K.", "Carriers, in PBEsol: a plasma energy of 7.17 eV, 0.29 states per eV per atom at the Fermi level, and a root mean square speed of 1.06 × 10⁶ m/s.", "Scattering: λ = 0.76, and λ_tr = 0.85 with each collision counted by how much it turns the current. Half of λ_tr comes from phonons under 6.1 meV. The lifetime, by Drude's formula, is 5.14 fs.", "In μΩ cm, the resistivity is 1207 λ_tr over the square of the plasma energy in eV, times 0.98 for how fully 300 K excites the phonons, and times 0.96 for the rest: the current favours the states that scatter least, and the bands change within kT of the Fermi level. With only the temperature and the phonons' excitation changed, as in Ziman's formula, it rises by 0.348% per K at 300 K, and falls to 4.10 μΩ cm at 77 K, where that formula errs high. Half of the resistivity at 77 K comes from phonons under 5.7 meV.", "The mean free path, weighted by the current, is 5.66 nm. A square wire 8 nm wide along an edge of the cubic cell would have 28.9 μΩ cm, if its walls scatter every electron diffusely. Wires in other directions may differ: in our two tests on cubic metals, they gave up to 7% more in NiAl, and about twice as much in ReO₃.", "By Drude's formula, the resistivity is scaled from the plasma energy on the Fermi surface's mesh to the converged one. The mean free path isn't scaled, and its change with the mesh isn't given. With an eighth of the points on the mesh for the Fermi surface, the resistivity comes out within 1%, and the wire's differs by under 1%. The full mesh's density of states is within 3% of the converged one. These numbers are from the run at 14, 41 and 118 Å. The usual correction of the interpolated phonons, from a finer mesh of k-points, couldn't be had, so they are interpolated plainly, which can put λ a fifth or more off.", "The remaining notes are on the crystal's structure and ground state.", "The crystal lies 88 meV per atom above another structure of this formula, a measured one (COD 1509448) in space group F-43m."], "on_the_method": {"known_error": "In our tests on 16 heavy metals it gave 0.6 to 1.3 times the measured resistivities, and typically 0.85 times. Those runs had passed the checks that this one failed."}}, "run_times": {"this_property": ["PBEsol single point (4 atoms, 5×5×5 k-mesh): 4 s on 4 vCPUs (Intel Xeon).", "PBEsol relaxation, 2 runs (4 atoms): 6 s (8×8×8 k-mesh, 5 steps) and 13 s (15×15×15 k-mesh, 4 steps) on 4 vCPUs (Intel Xeon).", "PBEsol+SOC DFPT electron–phonon coupling with its ground state, Boltzmann resistivity and Eliashberg equations (4 atoms, 9×9×9 k-mesh, 3×3×3 q-mesh, 26×26×26 fine k- and q-mesh): 12 min on 60 vCPUs (Intel Xeon).", "PBEsol+SOC DFPT electron–phonon coupling with its ground state, Boltzmann resistivity and Eliashberg equations, completed despite an imaginary phonon, 2 runs (4 atoms, 4×4×4 q-mesh, 30×30×30 fine k- and q-mesh): 7.0 min (12×12×12 k-mesh) and 8.3 min (16×16×16 k-mesh) on 60 vCPUs (Intel Xeon).", "Together these used 27 vCPU-hours."]}}